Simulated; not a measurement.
{"formula": "Mo2Cr3C2", "space_group": "C2/m", "property": "magnetic ground state among collinear orders", "method": {"name": "r²SCAN", "program": "dft", "known_error": "On metals of V to Ni other than oxides and halides in our tests, it told rightly whether a magnet has a net moment or is an antiferromagnet in 82 of 96, made strong magnets' net moments 14% too large on average, and gave moments to 13 of 22 that have no magnetic order. Its competing phases and elements may have used one too. Put on one zero, their energies agreed within 0.13 meV per atom in nine of ten, but about one magnetic run in fifty ended in another state."}, "notes": ["The moments are spins alone, and a site's is that within a sphere whose radius is about 0.4 of its atom's shortest bond.", "A label such as Cr1 counts that element's sites, in the structure's order.", "The polarisation is averaged over about 0.1 eV.", "Moments that are too large can reverse the polarisation's sign, as they do in iron.", "r²SCAN puts the magnetic metals Cr, Fe and Co too low in energy beside many of their compounds, so one that has been made can seem unstable, most of all where that element is among its competing phases.", "In our tests r²SCAN made most magnetic metals' net moments too large, a few by over half. A weak moment can be several times too large, and even a large one may not be real."], "caution": "Some of these results are doubtful; see the notes after them.", "values": {"magnetic_order": "ferromagnetic", "kind_of_order_is_decided_in_this_method": false, "net_moment_μB_per_formula_unit": 0.76, "magnetisation_T": 0.12, "site_moments_μB": {"Mo": -0.06, "Cr1": 0.72, "Cr2": 0.06}, "spin_polarisation_at_fermi_level_percent": 14, "list_of_orders": [{"order": "spins opposed in none of the Cr1–Cr1 pairs at 2.86 Å and all at 6.38 Å", "energy_meV_per_magnetic_atom": -1.4}, {"order": "spins opposed in all of the Cr1–Cr1 pairs at 2.86 Å and half at 6.38 Å (0.4 μB on only 1/3 of the Cr)", "energy_meV_per_magnetic_atom": -1.2}, {"order": "spins opposed in all of the Cr2–Cr2 pairs at 2.39 Å, none of the Cr1–Cr1 pairs at 2.86 Å and all at 6.38 Å", "energy_meV_per_magnetic_atom": -1.1}, {"order": "no moments", "energy_meV_per_magnetic_atom": 0}]}, "structure": {"cell": {"a": 8.468, "b": 2.852, "c": 6.698, "beta": 114.85}, "sites": [["Mo", "4i", 0.3375, 0, 0.2093], ["Cr", "2a", 0, 0, 0], ["Cr", "4i", 0.125, 0, 0.4391], ["C", "4i", 0.3591, 0, 0.7624]], "relaxed_in": "r²SCAN", "starting_structure": "a calculated one from the Alexandria database"}, "ground_state": {"method": "r²SCAN", "program": "dft", "energy_above_hull_meV_per_atom": 139}, "notes_on_the_results": {"notes": ["By their coarse meshes of k-points, the list's energies can be several meV off.", "The magnetic order is undecided, since the lowest states are too close to rank with confidence. One of them has opposed spins and no net moment, and the values are for another. DFT often gives a metal weak moments that the real one lacks, so this one's may not be real.", "This is the lowest state found from 19 collinear starts. The list's distances and energies, per magnetic atom, are from rougher runs with fewer k-points, on the structure relaxed from parallel spins. With the two compared states relaxed and with the full k-points, the best other state lies 1.2 meV per magnetic atom higher. The atoms that count as magnetic here are 1/3 of the Cr."]}}